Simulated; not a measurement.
{"material": "MgAuSn", "structure_type": "space group F-43m", "space_group": "F-43m (216)", "method": "Plane-wave PAW DFT, on a perfect, fully ordered crystal. r²SCAN, PBEsol and RPBE each relaxed it at 0 K within its space group, and searched its primitive cell for a lower electronic or magnetic state. Each keeps its own lattice. The main method is r²SCAN, whose lattice and moments any further method takes, with no such search. Spin–orbit coupling is left out unless it's named. Each film or square line is a flawless single crystal at 295 K, with the bulk's bands, and with walls that are assumed to scatter every electron diffusely. Grain boundaries, liners, surface states and confinement are left out, so the narrowest widths only show that model's limit. It's solved in the relaxation-time approximation, in which each state takes the transport time of the nearest patch of the Fermi surface in the bulk's full Boltzmann solution for scattering by phonons. A mean is over 192 evenly spread orientations, as for long grains in series.", "lab_check": "This model passed its lab check on elemental metals' films. With diffuse faces the main method differed from 16 measured rises in resistivity of thin single-crystal films, of 6 elemental metals and nearly all from one laboratory, by 39% on average (12 too low), where our limit for passing is 50%, and gave about half of the one magnet's. It differed from 12 less certain values by a factor of 1.5 on average. An earlier study of this model missed a stricter limit on more films. Lines are unchecked. No compound has a firm check.", "conventional_cell_by_method": {"r²SCAN": {"a_A": 6.4395}, "PBEsol": {"a_A": 6.4204}, "RPBE": {"a_A": 6.5785}}, "primitive_cell_in_r²SCAN": {"vectors_A": [[0.0, 3.2197, 3.2197], [3.2197, 0.0, 3.2197], [3.2197, 3.2197, 0.0]], "fractional_sites": [["Mg", 0.0, 0.0, 0.0], ["Au", 0.25, 0.25, 0.25], ["Sn", 0.5, 0.5, 0.5]]}, "largest_difference_from_a_fuller_solution_on_the_Cartesian_axes_at_5_to_20_nm_percent": {"r²SCAN": 1.3, "PBEsol": 1.2, "RPBE": 1.1, "r²SCAN with spin–orbit coupling": 0.9}, "widths_nm": [2, 3, 4, 5, 7, 10, 15, 20, 30, 50], "mean_resistivity_uohm_cm": {"r²SCAN": {"bulk": 7.35, "film": [31.5, 24.4, 20.6, 18.2, 15.4, 13.1, 11.2, 10.2, 9.2, 8.41], "line": [64.6, 45.9, 36.4, 30.6, 24.0, 19.0, 15.0, 13.0, 11.0, 9.46]}, "PBEsol": {"bulk": 7.22, "film": [31.4, 24.3, 20.5, 18.1, 15.3, 13.0, 11.1, 10.1, 9.09, 8.29], "line": [64.8, 45.9, 36.4, 30.6, 24.0, 18.9, 14.9, 12.9, 10.9, 9.35]}, "RPBE": {"bulk": 9.3, "film": [36.0, 28.1, 23.9, 21.2, 18.0, 15.5, 13.4, 12.4, 11.3, 10.4], "line": [71.4, 51.0, 40.7, 34.5, 27.3, 21.8, 17.5, 15.4, 13.2, 11.6]}, "r²SCAN with spin–orbit coupling": {"bulk": 8.48, "film": [34.7, 26.9, 22.8, 20.2, 17.1, 14.6, 12.5, 11.5, 10.4, 9.6], "line": [69.5, 49.5, 39.4, 33.2, 26.2, 20.8, 16.6, 14.5, 12.4, 10.7]}}, "least_and_most_of_the_orientations_tried_in_r²SCAN_uohm_cm": {"film": {"5 nm": [15.8, 20.3], "10 nm": [11.9, 14.0], "20 nm": [9.68, 10.6]}, "line": {"5 nm": [25.4, 33.1], "10 nm": [16.8, 20.0], "20 nm": [12.2, 13.4]}}, "by_top_face_in_r²SCAN_uohm_cm": {"(001), with the current along [110]": {"film": {"5 nm": 18.2, "10 nm": 13.3, "20 nm": 10.4}, "line": {"5 nm": 32.7, "10 nm": 19.7, "20 nm": 13.2}}, "(001), with the current at right angles to [110]": {"film": {"5 nm": 18.2, "10 nm": 13.3, "20 nm": 10.4}, "line": {"5 nm": 32.7, "10 nm": 19.8, "20 nm": 13.2}}, "(110), with the current along [1-10]": {"film": {"5 nm": 15.8, "10 nm": 11.9, "20 nm": 9.68}, "line": {"5 nm": 32.7, "10 nm": 19.8, "20 nm": 13.2}}, "(110), with the current at right angles to [1-10]": {"film": {"5 nm": 16.6, "10 nm": 12.4, "20 nm": 9.97}, "line": {"5 nm": 28.9, "10 nm": 18.5, "20 nm": 13.0}}, "(111), with the current along [10-1]": {"film": {"5 nm": 20.1, "10 nm": 13.8, "20 nm": 10.4}, "line": {"5 nm": 33.1, "10 nm": 20.0, "20 nm": 13.4}}, "(111), with the current at right angles to [10-1]": {"film": {"5 nm": 20.1, "10 nm": 13.8, "20 nm": 10.4}, "line": {"5 nm": 30.7, "10 nm": 18.9, "20 nm": 12.9}}}, "mean_resistivity_of_a_10_nm_line": {"range_across_methods_as_percent_of_their_mean": 14.0, "over_copper's_in_the_same_functional": {"r²SCAN": 2.34, "PBEsol": 2.36, "RPBE": 2.51, "r²SCAN with spin–orbit coupling": 2.56}}, "mean_resistivity_of_a_5_nm_line": {"range_across_methods_as_percent_of_their_mean": 12.0, "over_copper's_in_the_same_functional": {"r²SCAN": 2.11, "PBEsol": 2.13, "RPBE": 2.24, "r²SCAN with spin–orbit coupling": 2.29}}, "run_times": ["r²SCAN relaxation of the crystal, with a search for lower electronic states, in the DFT code (3 atoms): 20 s on 32 vCPUs (AMD EPYC).", "PBEsol relaxation of the crystal, with a search for lower electronic states, in the DFT code (3 atoms): 35 s on 32 vCPUs (Intel Xeon).", "RPBE relaxation of the crystal, with a search for lower electronic states, in the DFT code (3 atoms): 27 s on 32 vCPUs (AMD EPYC 9755).", "r²SCAN phonons and phonon-limited resistivity, in the DFT code (3 atoms): 564 s on 32 vCPUs (Intel Xeon).", "PBEsol phonons and phonon-limited resistivity, in the DFT code (3 atoms): 215 s on 32 vCPUs (AMD EPYC 9755).", "RPBE phonons and phonon-limited resistivity, in the DFT code (3 atoms): 376 s on 32 vCPUs (Intel Xeon).", "r²SCAN with spin–orbit coupling phonons and phonon-limited resistivity, in the DFT code (3 atoms): 1,400 s on 32 vCPUs (Intel Xeon)."]}